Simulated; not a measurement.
{"formula": "ZnNiCoO(PO4)2", "space_group": "Pnma", "property": "relaxed structure and formation energy", "method": {"name": "r²SCAN+U (U = 2.4 eV on Ni and 2.3 eV on Co)", "program": "dft", "known_error": "On oxides and halides with a U in our tests, it missed measured formation enthalpies by 0.03 eV per atom and volumes by 1% on average. Its competing phases and elements may have used any of our builds. Put on one zero, their energies agreed within 0.13 meV per atom in nine of ten, but about one magnetic run in fifty ended in another state."}, "notes": ["DFT took every step of the relaxation. No distortion of lower symmetry was looked for, except any that an order of spins or orbitals brings, so the crystal may be unstable against one.", "The hull is built from a list of measured and predicted phases of these elements, in the same method. Most of those were relaxed by a learned potential and then loosely by DFT, which in a few left the potential's cell as it was.", "The energies of the metals with a U, and of O₂, F₂ and Cl₂, each have a shift that is fitted to measured formation enthalpies.", "A label such as P1 counts that element's sites, in the structure's order.", "The formation energy is relative to hcp Zn, Ni's fitted energy, Co's fitted energy, black P (measured enthalpies usually start from red P or else from white P, which lies higher) and O₂'s fitted energy.", "In our tests on oxides, the gap in r²SCAN with a U missed measured ones by 0.5 eV on average, and was about as often too wide as too narrow.", "r²SCAN+U can choose the wrong magnetic order, or give one to a crystal that really has none."], "caution": "Some of these results are doubtful; see the notes after them.", "structure": {"cell": {"a": 13.847, "b": 6.129, "c": 7.425}, "sites": [["Zn", "4c", 0.2268, 0.25, 0.0697], ["Ni", "4a", 0, 0, 0], ["Co", "4c", 0.1172, 0.25, 0.6571], ["P", "4c", 0.3028, 0.25, 0.6233], ["P", "4c", 0.4342, 0.25, 0.1492], ["O", "4c", 0.0041, 0.25, 0.5029], ["O", "4c", 0.054, 0.25, 0.8516], ["O", "4c", 0.2173, 0.25, 0.4852], ["O", "4c", 0.2504, 0.25, 0.8061], ["O", "4c", 0.4858, 0.25, 0.332], ["O", "8d", 0.1403, 0.5615, 0.6438], ["O", "8d", 0.1403, 0.5363, 0.0972]], "relaxed_in": "r²SCAN+U (U = 2.4 eV on Ni and 2.3 eV on Co)", "before_relaxation": {"source": "a calculated one from the Materials Project", "space_group": "Pnma", "cell": {"a": 14.065, "b": 6.238, "c": 7.28}, "sites": [["Zn", "4c", 0.225, 0.25, 0.122], ["Ni", "4a", 0, 0, 0], ["Co", "4c", 0.1181, 0.25, 0.651], ["P", "4c", 0.3001, 0.25, 0.6156], ["P", "4c", 0.4334, 0.25, 0.1454], ["O", "4c", 0.0082, 0.25, 0.5025], ["O", "4c", 0.0503, 0.25, 0.8513], ["O", "4c", 0.2222, 0.25, 0.4602], ["O", "4c", 0.239, 0.25, 0.7961], ["O", "4c", 0.4823, 0.25, 0.3341], ["O", "8d", 0.1385, 0.5617, 0.6315], ["O", "8d", 0.1415, 0.5385, 0.1057]]}}, "values": {"formation_energy_eV_per_atom": -1.839, "energy_above_hull_meV_per_atom": 104, "band_gap_eV": 0.57, "gap_is_direct": false, "least_direct_gap_eV": 0.84, "density_g_per_cm3": 4.1, "volume_Å3_per_atom": 11.25, "magnetic_order": "ferrimagnetic", "kind_of_order_is_decided_in_this_method": false, "net_moment_μB_per_formula_unit": 1.0, "dimensions_of_bonding": 3, "is_polar": false, "nearest_neighbours_Å": {"P–O": 1.49, "Co–O": 1.69, "Zn–O": 1.98, "Ni–O": 1.99}, "neighbours": {"Zn": "5 O (1 at 1.98, 2 at 2.13 and 2 at 2.24 Å) [distorted ZnO₅ square pyramid]", "Ni": "6 O (2 at 1.99, 2 at 2.03 and 2 at 2.08 Å) [NiO₆ octahedron, angles 78 to 102°]", "Co": "6 O at 1.69 to 2.15 Å [CoO₆ octahedron, uneven bonds, angles 74 to 101°]", "P1 and P2": "4 O at 1.49 to 1.57 Å", "O1 and O3": "1 P at 1.49 to 1.57 Å and 1 Co at 1.88 to 1.94 Å (P–O–Co 96 to 167°)", "O2": "1 Co at 1.69 Å and 2 Ni at 2.03 Å", "O4": "1 P at 1.54 Å, 1 Zn at 1.98 Å and 1 Co at 2.15 Å", "O5": "1 P at 1.53 Å and 2 Ni at 1.99 Å", "O6": "1 P at 1.55 Å, 1 Co at 1.94 Å (P–O–Co 129°) and 1 Zn at 2.24 Å", "O7": "1 P at 1.54 Å, 1 Ni at 2.08 Å and 1 Zn at 2.13 Å"}, "shortest_distances_of_other_pairs_Å": {"Ni–Ni": 3.06, "Ni–Co": 3.39, "Zn–Co": 3.42, "Zn–Ni": 3.53}, "lowest_mixture_of_other_formulas": [{"formula": "ZnNiP2O7", "space_group": "P2_1/c", "share_of_atoms": 0.524, "formation_energy_eV_per_atom": -2.194, "structure_is_from": "the Materials Project"}, {"formula": "ZnCo2O4", "space_group": "Fd-3m", "share_of_atoms": 0.167, "formation_energy_eV_per_atom": -1.439, "structure_is_from": "the Materials Project"}, {"formula": "Co2P2O7", "space_group": "P2_1/c", "share_of_atoms": 0.131, "formation_energy_eV_per_atom": -2.133, "structure_is_from": "the Materials Project"}, {"formula": "Ni2P2O7", "space_group": "P2_1/c", "share_of_atoms": 0.131, "formation_energy_eV_per_atom": -2.1, "structure_is_from": "the Materials Project"}, {"formula": "O2", "share_of_atoms": 0.048}], "energy_above_that_mixture_meV_per_atom": 104, "lower_form_from_a_second_start": {"space_group": "Pnma", "cell": {"a": 13.941, "b": 6.056, "c": 7.155}, "sites": [["Zn", "4c", 0.224, 0.25, 0.1558], ["Ni", "4a", 0, 0, 0], ["Co", "4c", 0.122, 0.25, 0.6444], ["P", "4c", 0.2995, 0.25, 0.5973], ["P", "4c", 0.4348, 0.25, 0.1344], ["O", "4c", -0.0014, 0.25, 0.5337], ["O", "4c", 0.0481, 0.25, 0.8499], ["O", "4c", 0.22, 0.25, 0.4414], ["O", "4c", 0.2381, 0.25, 0.7773], ["O", "4c", 0.493, 0.25, 0.3161], ["O", "8d", 0.1387, 0.5586, 0.6361], ["O", "8d", 0.142, 0.535, 0.0889]]}}, "notes_on_the_results": {"notes": ["A second start reached a lower form with another magnetic state, so the kind of order isn't decided.", "Through its 5 O, Zn shares an edge with 1 P, and corners with 2 Ni, 3 Co and 3 P. Through its 6 O, Ni shares edges with 2 Ni, and corners with 2 Zn, 2 Co and 4 P. Through its 6 O, Co shares an edge with 1 P, and corners with 3 Zn, 2 Ni and 3 P. Through its 4 O, P1 shares an edge with 1 Co, and corners with 3 Zn and 2 Ni. Through its 4 O, P2 shares an edge with 1 Zn, and corners with 2 Ni and 3 Co.", "Started from a learned potential's guess instead, DFT relaxes the crystal into another form, with space group Pnma and 10.79 Å³ per atom, which is 10 meV per atom lower, and which the energy above the hull doesn't count. That form is antiferromagnetic, with moments of up to 1.77 μB within atomic spheres.", "Neighbours in that form: Zn has 6 O (5 at 2.04 to 2.24 and 1 at 2.72 Å) [ZnO₆ octahedron, uneven bonds, angles 62 to 109°; 4 more O at 3.19 to 3.29 Å]. Ni has 6 O (2 at 1.97, 2 at 2.01 and 2 at 2.09 Å) [NiO₆ octahedron, angles 78 to 102°]. Co has 6 O at 1.79 to 1.99 Å [CoO₆ octahedron, uneven bonds, angles 77 to 109°]. P1 and P2 have 4 O at 1.50 to 1.57 Å. O1 has 1 P at 1.50 Å and 1 Co at 1.89 Å (P–O–Co 151°). O2 has 1 Co at 1.79 Å and 2 Ni at 1.97 Å. O3 and O6 have 1 P at 1.55 to 1.57 Å, 1 Co at 1.88 to 1.99 Å and 1 Zn at 2.04 to 2.24 Å. O4 has 1 P at 1.55 Å, 1 Co at 1.88 Å (P–O–Co 93°) and 1 Zn at 2.72 Å. O5 has 1 P at 1.53 Å and 2 Ni at 2.01 Å. O7 has 1 P at 1.54 Å, 1 Ni at 2.09 Å and 1 Zn at 2.13 Å. The shortest Zn–P distance is 2.94 Å, Ni–Ni 3.03 Å, Ni–Co 3.41 Å, Zn–Ni 3.65 Å and Zn–Co 3.71 Å.", "The other values and the later notes are of the crystal, and not of that form.", "No other structure of this formula was found to lie lower.", "The magnetic order is undecided, since the lowest states are too close to rank with confidence.", "The gap depends on the order: in r²SCAN+U and on the same k-points, another state, with opposed spins and no net moment, has a gap that is 0.09 eV wider.", "Occupations of the d shells' natural orbitals, out of 1 for each spin, with U = 2.3 eV on Co and 2.4 eV on Ni: Ni, majority 1.00 × 2, 0.99 × 2, 0.96 and minority 1.00 × 2, 0.98, 0.15, 0.13; Co, majority 1.00 × 2, 0.99 × 2, 0.67 and minority 1.00, 0.44, 0.34, 0.33, 0.19.", "The electrons with a U may settle in several states, and this is the lowest that a search found in this cell.", "The band gap runs from the top of the valence bands at the zone-boundary point k = (0.5, 0, 0.5) in the minority spin to the bottom of the conduction bands at a point near k = (0, 0, 0.4) in the other. At their nearest, the two edges' k-points lie 0.24 Å⁻¹ apart. The least direct gap within one spin lies at a point near k = (0.33, 0, 0). Here k is in the reciprocal axes of the conventional cell."]}, "run_times": {"relaxation_and_ground_state": ["The learned potential PET-OMat, first guess at the structure, which DFT may not use (56 atoms): 19 s on 4 vCPUs (AMD EPYC).", "r²SCAN+U single point, 78 runs: from 9 s (56 atoms, 36 k-points, light settings) to 6.8 min (112 atoms, 32 k-points, spin-polarised) on 16 vCPUs, summing to 97 min.", "r²SCAN+U single point, 2 runs (56 atoms, 8 k-points, spin-polarised, light settings): 35 to 40 s each on 4 vCPUs (Intel Xeon).", "r²SCAN+U search for the lowest filling of the orbitals, 2 runs (56 atoms, 4 k-points, spin-polarised, light settings): 77 s to 18 min each on 4 vCPUs (Intel Xeon).", "r²SCAN+U search for the lowest filling of the orbitals, 3 runs (4 k-points, spin-polarised, light settings): from 2.3 min (56 atoms) to 32 min (112 atoms) on 16 vCPUs, summing to 45 min.", "r²SCAN+U relaxation, 10 runs: from 26 s (56 atoms, 64 k-points, 3 steps) to 4.9 min (112 atoms, 16 k-points, spin-polarised, 7 steps) on 16 vCPUs, summing to 18 min.", "r²SCAN+U single point with band energies, 2 runs (56 atoms, 64 k-points, spin-polarised): 96 s (bands at 29 k-points) and 2.1 min (bands at 75 k-points) on 16 vCPUs (Intel Xeon).", "Together these used 45 vCPU-hours."]}}